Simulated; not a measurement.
{"formula": "BiC3N3H6S6", "space_group": "P-1", "property": "refractive index and optical absorption", "method": {"name": "r²SCAN with spin–orbit coupling, by independent particles, with the shift that would give HSE06's gap without the coupling, and without excitons, local fields or phonons", "program": "dft", "known_error": "In our tests it missed 15 measured gaps of compounds of Tl, Pb or Bi by 0.4 eV on average, mostly too low, and eight refractive indices were 4% too high."}, "notes": ["Each transition is smeared by 0.1 eV, which limits how well an onset is placed.", "Local fields, which are strong in a molecule or a molecular ion, would lower the index most along its bonds, and can halve the birefringence.", "The onsets rest on HSE06's gap, which is too narrow in such crystals, and leave out excitons, which lower a real edge and so take back much of that error, or reverse it. In our two tests, that gap lay 0.3 and 0.4 eV above the measured edge of absorption.", "The remaining notes are on the crystal's structure and ground state.", "Without spin–orbit coupling, the gap in r²SCAN+rVV10 of a compound of Pb, Bi or Po can be far wider than the real one, as it is in PbTe and Bi₂Te₃.", "With spin–orbit coupling a gap in r²SCAN+rVV10 is usually too narrow, so it needn't be nearer the real one than the gap without."], "structure": {"cell": {"a": 5.82, "b": 8.232, "c": 12.393, "alpha": 104.29, "beta": 94.86, "gamma": 90.05}, "sites": [["Bi", "2i", 0.0383, 0.1429, 0.189], ["C", "2i", 0.1282, 0.472, 0.3842], ["C", "2i", 0.1495, 0.3289, 0.992], ["C", "2i", 0.357, 0.0821, 0.7384], ["N", "2i", 0.1794, 0.6272, 0.4434], ["N", "2i", 0.2003, 0.3902, 0.9081], ["N", "2i", 0.5146, 0.1874, 0.7202], ["H", "2i", 0.0654, 0.7204, 0.443], ["H", "2i", 0.0933, 0.3729, 0.8373], ["H", "2i", 0.3161, 0.6473, 0.5024], ["H", "2i", 0.3421, 0.4657, 0.9143], ["H", "2i", 0.3418, 0.7817, 0.2261], ["H", "2i", 0.478, 0.2549, 0.6632], ["S", "2i", 0.1002, 0.0481, 0.6574], ["S", "2i", 0.1031, 0.7895, 0.0238], ["S", "2i", 0.1298, 0.5648, 0.699], ["S", "2i", 0.3099, 0.3121, 0.3907], ["S", "2i", 0.3251, 0.3714, 0.113], ["S", "2i", 0.4185, 0.9805, 0.8423]], "relaxed_in": "r²SCAN+rVV10", "starting_structure": "a calculated one from the Materials Project"}, "values": {"refractive_index_at_long_wavelengths": 2.32, "electronic_permittivity": 5.37, "refractive_index_at_589_nm": 2.53, "refractive_index_at_589_nm_by_polarisation": {"at 49° from a": 2.3, "at 32° from c": 2.56, "at 41° from a": 2.71}, "birefringence_at_long_wavelengths": 0.324, "birefringence_at_589_nm": 0.407, "abbe_number": 6.5, "onset_of_direct_absorption_at_1_per_μm_eV": 2.84, "onset_above_band_gap_eV": 0.08, "onset_of_direct_absorption_at_10_per_μm_eV": 3.0, "direct_absorption_at_589_nm_per_μm": 0, "efficiency_of_an_ideal_solar_cell_0.5_μm_thick_by_direct_absorption_percent": 6.2}, "ground_state": {"method": "r²SCAN+rVV10", "program": "dft", "energy_above_hull_meV_per_atom": 88, "magnetic_order": "none"}, "notes_on_the_results": {"notes": ["Every transition is moved up by 0.56 eV, which without the coupling would make the least direct gap 3.32 eV, as in HSE06. The coupling narrows r²SCAN's least direct gap by 0.47 eV, to 2.28 eV, which the shift makes 2.84 eV. It narrows r²SCAN's band gap by 0.53 eV, and the same change turns the 3.29 eV in HSE06 into 2.77 eV.", "The polarisations' onsets lie close together: their spread, from where one reaches 1 per μm to where all do, is 0.01 eV.", "Up to 10 eV, the mean ε₂, smoothed by 0.1 eV, has a peak of 7.3 at 4.8 eV.", "Sunlight (AM1.5G) offers 3.4 mA/cm² above the band gap of 2.77 eV, of which a film 500 nm thick on a mirror, with no reflection at its front, absorbs 2.8 by direct transitions. With only the radiative loss of a perfect absorber with that gap, a film's efficiency would be 6.2%.", "Without the coupling, by the same functional and shift, absorption would reach 1 per μm at 3.36 eV, which is 0.07 eV above its band gap of 3.29 eV; the spread between polarisations would be 0.11 eV; the index at 589 nm would be 2.44; the Abbe number would be 10.1; a film's efficiency would be 2.0%."]}, "run_times": {"this_property": ["r²SCAN single point, 2 runs (38 atoms): 33 s (20 k-points) and 68 s (80 k-points) on 4 vCPUs (Intel Xeon 6975P-C).", "r²SCAN single point with band energies, 3 runs (38 atoms, 20 k-points): from 23 s (bands at 37 k-points) to 62 s (bands at 81 k-points) on 4 vCPUs, summing to 2.3 min.", "HSE06 single point with band energies (38 atoms, 20 k-points, bands at 9 k-points): 45 s on 32 vCPUs (Intel Xeon).", "r²SCAN+SOC single point with band energies (38 atoms, 20 k-points, with a search for the band edges over many further k-points): 45 s on 16 vCPUs (Intel Xeon).", "r²SCAN+SOC single point with independent-particle optics (38 atoms, 24 k-points, 192-point k-mesh for the optics, 408 bands): 5.0 min on 16 vCPUs (AMD EPYC).", "r²SCAN single point with independent-particle optics, 2 runs (38 atoms, 204 bands): 46 s (24 k-points, 192-point k-mesh for the optics) and 96 s (36 k-points, 18-point k-mesh for the optics, k·p interpolation between the k-points) on 16 vCPUs.", "Together these used 2.8 vCPU-hours."]}}